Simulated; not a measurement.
{"formula": "K2CeAcTe4", "space_group": "P2/m", "property": "band gap", "method": {"name": "HSE06, without phonons or spin–orbit coupling", "program": "dft", "known_error": "We have no test on such magnets, and in our tests on 44 magnetic insulators of 3d metals HSE06 missed the measured gap by 0.7 eV on average."}, "notes": ["Whether the gap is direct is judged in the zone of the magnetic cell, which is twice as large as the crystal's primitive cell and folds its bands.", "Spin–orbit coupling, which is left out, splits a partly filled f shell, and may change this gap markedly.", "The remaining notes are on the crystal's structure and ground state.", "r²SCAN leaves the 4f electron of trivalent Ce at the Fermi level, which can make an insulator a metal. A partly filled 4f shell has several states in r²SCAN, and a calculation can end in one that is up to 0.1 eV per atom above the lowest.", "r²SCAN+rVV10 can choose the wrong magnetic order, or give one to a crystal that really has none."], "values": {"band_gap_eV": 2.36, "gap_type": "direct", "least_direct_gap_eV": 2.36, "band_gap_with_spin_orbit_eV": null}, "structure": {"cell": {"a": 8.201, "b": 4.734, "c": 8.538, "beta": 108.67}, "sites": [["K", "1a", 0, 0, 0], ["K", "1e", 0.5, 0.5, 0], ["Ce", "1f", 0, 0.5, 0.5], ["Ac", "1g", 0.5, 0, 0.5], ["Te", "2m", 0.2317, 0, 0.7203], ["Te", "2n", 0.2494, 0.5, 0.2743]], "relaxed_in": "r²SCAN+rVV10", "starting_structure": "a calculated one from the Alexandria database"}, "ground_state": {"method": "r²SCAN+rVV10", "program": "dft", "energy_above_hull_meV_per_atom": 4, "band_gap_eV": 1.07, "band_gap_with_spin_orbit_eV": 1.0, "magnetic_order": "antiferromagnetic"}, "notes_on_the_results": {"notes": ["HSE06 with spin–orbit coupling isn't set up here for magnets. The change that the coupling makes in r²SCAN+rVV10 would leave a gap of 2.30 eV, but what it does to this partly filled shell there needn't hold in HSE06."]}, "run_times": {"this_property": ["HSE06 single point with band energies (16 atoms, 6 k-points, bands at 4 k-points, spin-polarised): 7.6 min on 32 vCPUs (Intel Xeon)."]}}